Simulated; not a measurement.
{"formula": "BaSnO3", "space_group": "Pm-3m", "property": "the electronic and static permittivities, Born charges and optical vibrations at Γ", "method": {"name": "the dielectric response, starting from the crystal as relaxed in r²SCAN0", "program": "our DFT code", "run_in": "r²SCAN0", "as_run": ["Our DFT code calculated the response to a field and the vibrations at Γ by perturbation theory in r²SCAN0, for the relaxed crystal."], "by_quantity": ["birefringence: r²SCAN0, of the electrons alone, at long wavelengths; in size", "refractive index: r²SCAN0, of the electrons alone, at long wavelengths"], "in_general": "Perturbation theory gives the electronic permittivity and, except in most magnets, the Born charges. Where it can't take the ground state's functional, another stands in. Harmonic vibrations give the ions' part. Against measurements, r²SCAN's electronic permittivity was typically 5% off (HSE06's 2%), at worst 31% high or 66% low, and the top frequency 3%. Across 120 crystals, r²SCAN's static permittivity was typically 4% off below 20, and 21% above. Our DFT code gives the electrons' response and force constants. A repeat uses VASP. Our own scripts take slopes where runs give only forces or Berry phases, impose symmetry and sum rules, find the modes, and apply Gonze and Lee's formulas."}, "notes": ["Our DFT code calculated the response to a field and the vibrations at Γ by perturbation theory in r²SCAN0, for the relaxed crystal."], "structure": {"cell": {"a": 4.101}, "sites": [["Ba", "1a", 0, 0, 0], ["Sn", "1b", 0.5, 0.5, 0.5], ["O", "3c", 0, 0.5, 0.5]], "relaxed_in": "r²SCAN0", "starting_structure": "a measured one from the Crystallography Open Database"}, "values": {"electronic_permittivity": 3.85, "static_permittivity": 16.5, "refractive_index": 1.961, "birefringence": 0, "lowest_optical_vibration_at_Γ_in_cm⁻¹": 138, "highest_vibration_at_Γ_without_the_longitudinal_shift_in_cm⁻¹": 645, "highest_vibration_at_Γ_with_the_longitudinal_shift_in_cm⁻¹": 743}, "notes_on_the_results": {"notes": ["Electronic permittivity ε∞, with the ions held: 3.85. Well below the gap and above the vibrations, the mean gives a refractive index of 1.961.", "Born charges in e, as means over directions: Ba +2.72, Sn +4.45, O −2.39 (principal values −3.24, −1.97 and −1.97).", "Static permittivity, with the ions free and the cell held: 16.5. Of the 12.6 that the ions add to the mean, 7.57 comes from the vibration at 268 cm⁻¹ (kinetic energy 74% O and 25% Sn) and 4.20 from that at 138 cm⁻¹ (55% Ba, 31% Sn and 15% O). The polar vibrations' mean frequency, weighted by what each adds and taken over inverse squares, is 196 cm⁻¹.", "Optical vibrations at Γ, without the longitudinal shift, in cm⁻¹: 138* (×3), 250 (×3), 268* (×3), 645* (×3). Those marked * are infrared-active. The lowest one's kinetic energy is 55% Ba, 31% Sn and 15% O, and the highest one's 95% O. With the field that a long polar wave brings, the highest frequency in any direction is 743 cm⁻¹, and that vibration's kinetic energy is 90% O."]}, "run_times": {"this_calculation": ["Our DFT code, r²SCAN0 DFPT Γ-point phonons with their ground state (5 atoms, 256 k-points): 2.2 min on 16 vCPUs (Intel Xeon).", "Our DFT code, r²SCAN0 single point (5 atoms, 54 k-points): 20 s on 16 vCPUs (Intel Xeon).", "Our DFT code, r²SCAN0 DFPT permittivity and Born charges with their ground state, 2 runs (5 atoms): 14 s (54 k-points) and 32 s (256 k-points) on 16 vCPUs (Intel Xeon).", "Together these used 53 vCPU-minutes."]}}